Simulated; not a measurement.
{"formula": "BaCuScTe2Se", "space_group": "Cmcm", "property": "point defect", "of": {"defect": "Mg on Sc's site"}, "method": {"name": "r²SCAN+rVV10 supercell at one k-point, searched from several starting structures in PBEsol, corrected for its size, and set against HSE06's band edges", "program": "VASP 6.6.1, with our DFT code for the band edges and the permittivity, and pydefect 0.10.1 for the correction", "known_error": "Twenty-four acceptors' levels were 0.26 eV from measured ones on average, and mostly too deep; formation energies were 0.5 eV off for Schottky and Frenkel pairs, nearly all in halides, and a like calculation of neutral oxygen vacancies was 0.8 eV off."}, "notes": ["Charges from +1 to −1 were calculated, in a supercell of 48 atoms whose images lie 9.6 Å apart. There, at one mean-value k-point, away from Γ, VASP relaxed eight defect structures with PBEsol, and then, with r²SCAN+rVV10, the best at each charge that the defect held. A relaxation stops, often at its first step in the second functional, once it is predicted to gain under 4 meV more in the first or 8 meV in the second, and that gain is counted. One that runs out of steps may have up to 50 meV left. The size correction (after Kumagai and Oba) uses a static permittivity of 15 to 25 by axis.", "Only the nearest neighbours are listed, so longer bonds may be left out.", "The remaining notes are on the crystal's structure and ground state.", "r²SCAN+rVV10 puts Cu's and Ag's filled d levels too high, so such a compound's gap is typically 0.6 to 1.1 eV too narrow, and can close.", "With spin–orbit coupling a gap in r²SCAN+rVV10 is usually too narrow, so it needn't be nearer the real one than the gap without."], "values": {"host_band_gap_eV": 1.01, "stable_charges": [0, -1], "transition_levels": [{"charges": "0/-1", "above_valence_band_eV": 0.01, "below_conduction_band_eV": 1.0, "kind": "shallow acceptor"}], "formation_energy_with_fermi_level_at_valence_band_top_eV": {"0": 0.77, "-1": 0.78}, "formation_energy_with_fermi_level_in_mid_gap_eV": 0.28, "growth_for_these_energies": {"favours_the_defect": "most", "chemical_potentials_from_elements_at_0_K_eV": {"Mg": -2.11, "Sc": -3.76}, "in_equilibrium_with": ["solid BaCuScSe₃ from OQMD", "solid BaCuScTe₃ from OQMD", "solid BaTe from the Materials Project", "solid BaTe₂ from the Materials Project", "solid Cu₅Te₄ from our own calculations", "solid MgSe from the Materials Project"]}}, "structure": {"cell": {"a": 4.225, "b": 14.522, "c": 10.556}, "sites": [["Ba", "4c", 0, 0.2656, 0.25], ["Cu", "4c", 0, 0.5277, 0.25], ["Sc", "4a", 0, 0, 0], ["Te", "8f", 0, 0.3652, 0.5535], ["Se", "4c", 0, 0.9393, 0.25]], "relaxed_in": "r²SCAN+rVV10", "starting_structure": "a calculated one from the Open Quantum Materials Database"}, "ground_state": {"method": "r²SCAN+rVV10", "program": "our DFT code", "energy_above_hull_meV_per_atom": 4, "magnetic_order": "none"}, "notes_on_the_results": {"notes": ["Aligned by the mean electrostatic potential, HSE06's valence-band top lies 0.36 eV below r²SCAN+rVV10's, and its conduction-band bottom 0.14 eV above r²SCAN+rVV10's, whose gap is 0.51 eV with the supercell's settings. These values leave out spin–orbit coupling, which narrows the ground state's gap by 0.14 eV. Unless it is said below, a deep level stays put while those edges move, so its depth changes by that edge's shift.", "The level (0/−1) is shallow: no deeper state of its hole was found by a search that began in PBEsol, and a hydrogen-like model with a calculated band mass of 0.4 free-electron masses binds it by roughly 0.015 eV.", "At a charge of −1, it has 2 Se at 2.80 Å and 4 Te at 2.92 Å, where Sc had 2 Se at 2.78 Å and 4 Te at 2.93 Å.", "These energies put the crystal 4 meV per atom above its competing phases of other formulas, which is within the functional's error, so it is taken as level with them, which narrows the chemical potentials' range or fixes them.", "With the Fermi level less than 0.23 eV below the conduction-band bottom its energy is below zero, so it would form until it had pushed the Fermi level back."]}, "run_times": {"this_property": ["Our DFT code, r²SCAN single point, 2 runs (12 atoms): 16 s (48 k-points) and 30 s (144 k-points) on 4 vCPUs (AMD EPYC).", "Our DFT code, r²SCAN single point with band energies (12 atoms, 96 k-points, bands at 99 k-points): 16 s on 16 vCPUs (AMD EPYC).", "Our DFT code, r²SCAN single point with band energies (12 atoms, 96 k-points, bands at 8 k-points): 22 s on 4 vCPUs (AMD EPYC).", "Our DFT code, HSE06 single point with band energies (12 atoms, 81 k-points, bands at 1 k-point): 3.4 min on 16 vCPUs (AMD EPYC).", "Our DFT code, HSE06 single point (12 atoms, 81 k-points): 3.7 min on 16 vCPUs (AMD EPYC).", "Our DFT code, r²SCAN single point with band energies (12 atoms, 81 k-points, bands at 4 k-points): 14 s on 4 vCPUs (Intel Xeon).", "Our DFT code, r²SCAN DFPT Γ-point phonons, permittivity and Born charges with their ground state (12 atoms, 96 k-points, 324-point k-mesh for the density and further k-points of its own for the field's response): 3.1 min on 16 vCPUs (AMD EPYC).", "pydefect, finite-size charge corrections, 10 runs: 2 to 3 s each on 4 vCPUs (AMD EPYC), summing to 21 s.", "Its runs, timed or not, include those on the perfect crystal, and any on an element, but not those behind its hull of competing phases."]}}